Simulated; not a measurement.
{"formula": "NbPt3", "space_group": "P2_1/m", "property": "relaxed structure and ground state", "method": {"name": "r²SCAN", "program": "ABINIT 10.8.3", "in_general": "The crystal is relaxed with density functional theory in ABINIT, a plane-wave PAW code, using r²SCAN, a meta-GGA functional, with spin. DFT starts from a learned potential's guess (PET-MAD or PET-OMat) where that lies near the starting structure, and from the starting structure too where the guess goes far. A few collinear magnetic orders are tried wherever a moment survives, and the relaxation keeps the starting symmetry unless such an order lowers it. All this is at 0 K, for perfectly ordered crystals, without zero-point energy, spin–orbit coupling, a Hubbard U or long-range dispersion forces. ABINIT's PAW files are the JTH set, which was made with PBE."}, "values": {"volume_Å3_per_atom": 15.71, "density_g_per_cm3": 17.92, "formation_energy_eV_per_atom": -0.73, "band_gap_eV": 0.0, "magnetic_order": "none"}, "structure": {"cell": {"a": 4.903, "b": 5.577, "c": 9.352, "beta": 100.65}, "sites": [["Nb", "2e", 0.1204, 0.25, 0.3776], ["Nb", "2e", 0.2867, 0.25, 0.8724], ["Pt", "2e", 0.7074, 0.25, 0.1279], ["Pt", "2e", 0.8913, 0.25, 0.6244], ["Pt", "4f", 0.2083, 0.0015, 0.1228], ["Pt", "4f", 0.3804, 0.501, 0.6258]], "relaxed_in": "r²SCAN", "starting_structure": "a calculated one from the Materials Project", "before_relaxation": {"space_group": "P2_1/m", "cell": {"a": 4.908, "b": 5.582, "c": 9.37, "beta": 100.65}, "sites": [["Nb", "2e", 0.1201, 0.25, 0.3779], ["Nb", "2e", 0.2867, 0.25, 0.8724], ["Pt", "2e", 0.7069, 0.25, 0.1278], ["Pt", "2e", 0.8907, 0.25, 0.6246], ["Pt", "4f", 0.2083, 0.0016, 0.1228], ["Pt", "4f", 0.3809, 0.5009, 0.6259]]}}, "notes_on_the_results": {"notes": ["Relaxed NbPt₃: space group P2_1/m, 16 atoms in the primitive cell, 15.71 Å³ per atom, 17.92 g/cm³", "Neighbours: Nb1 has 12 Pt at 2.75 to 2.86 Å [anticuboctahedron]. Nb2 has 12 Pt at 2.73 to 2.85 Å [cuboctahedron]. Pt1 has 4 Nb (3 at 2.79 and 1 at 2.85 Å) and 8 Pt (2 at 2.79, 2 at 2.80 and 4 at 2.83 Å) [cuboctahedron]. Pt2 has 4 Nb (1 at 2.73, 1 at 2.75 and 2 at 2.79 Å) and 8 Pt (2 at 2.77, 2 at 2.83 and 4 at 2.87 Å) [anticuboctahedron]. Pt3 has 8 Pt at 2.77 to 2.87 Å and 4 Nb (2 at 2.81, 1 at 2.84 and 1 at 2.86 Å) [cuboctahedron]. Pt4 has 8 Pt at 2.77 to 2.87 Å and 4 Nb (2 at 2.81 and 2 at 2.82 Å) [anticuboctahedron]. The shortest Nb–Nb distance is 3.93 Å.", "Formation energy: −0.730 eV per atom, from bcc Nb (space group Im-3m) and fcc Pt (space group Fm-3m).", "Magnetism: no moments. No lower state came from starting with parallel spins.", "Band gap (r²SCAN): none, so it is a metal. The density of states at the Fermi level, averaged over about 0.1 eV, is 0.40 per eV per atom."]}, "run_times": {"this_calculation": ["ABINIT, r²SCAN single point, 4 runs (16 atoms): from 9.4 min (108 k-points, light settings) to 27 min (108 k-points, spin-polarised, light settings) on 16 vCPUs (AMD EPYC), summing to 66 min.", "The learned potential PET-OMat, finite-difference Hessian to precondition DFT's relaxation (16 atoms): 10 s on 4 vCPUs (AMD EPYC).", "ABINIT, r²SCAN relaxation (16 atoms, 90 k-points, 2 steps): 12 min on 16 vCPUs (AMD EPYC).", "ABINIT, r²SCAN single point with band energies (16 atoms, 192 k-points, bands at 168 k-points): 35 min on 16 vCPUs (AMD EPYC).", "Together these used 30 vCPU-hours."]}}